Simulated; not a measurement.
{"formula": "Ni7IrPt4", "space_group": "P-3m1", "property": "Bader charges", "method": {"name": "r²SCAN, with Bader's analysis of the density", "program": "our DFT code", "known_error": "In our tests on over 100 crystals, our DFT code's and VASP's mean charges of an element differed by 0.01 e in the median, and by about 0.3 e at most, in perchlorates, where our DFT code's match a calculation with all the electrons."}, "notes": ["Sites are numbered by element in the order of the structure's list, and are given only where an element's atoms differ by 0.05 e or more.", "A Bader charge is not an oxidation state: in a salt it's usually smaller, and in an alloy it also counts how the atoms share the space.", "Our own script averages the atoms' charges, and gives any maximum of the density on a bond between two like atoms of a non-metal or metalloid to those atoms.", "Electrons between the atoms, as in an electride, count as an atom's unless the density has a maximum there.", "The values leave out spin–orbit coupling.", "The remaining notes are on the crystal's structure and ground state.", "r²SCAN can give a metal moments that are too large, or that the real one lacks, and can choose the wrong order."], "caution": "The crystal's structure or ground state is in some doubt; see the notes after the results.", "values": {"mean_charges_e": {"Ni": 0.25, "Ir": -0.3, "Pt": -0.36}, "charges_of_unlike_sites_e": {"Ni1": 0.38, "Ni2": 0.13, "Ni3": 0.2, "Ni4": 0.34}, "mean_basin_volumes_Å3": {"Ni": 10.8, "Ir": 15.2, "Pt": 15.8}}, "structure": {"cell": {"a": 2.668, "c": 25.023}, "sites": [["Ni", "1a", 0, 0, 0], ["Ni", "2c", 0, 0, 0.2467], ["Ni", "2d", "1/3", "2/3", 0.1713], ["Ni", "2d", "1/3", "2/3", 0.418], ["Ir", "1b", 0, 0, 0.5], ["Pt", "2d", "1/3", "2/3", 0.6674], ["Pt", "2d", "1/3", "2/3", 0.9148]], "relaxed_in": "r²SCAN", "starting_structure": "a calculated one from the Alexandria database"}, "ground_state": {"method": "r²SCAN", "program": "our DFT code", "energy_above_hull_meV_per_atom": 62, "magnetic_order": "antiferromagnetic", "kind_of_order_is_decided_in_this_method": false}, "notes_on_the_results": {"notes": ["The remaining notes are on the crystal's structure and ground state.", "The magnetic order is undecided, since the lowest states are too close to rank with confidence."]}, "run_times": {"this_property": ["Our DFT code, r²SCAN single point with Bader charges (24 atoms, 361 k-points, spin-polarised): 78 s on 16 vCPUs (Intel Xeon)."]}}